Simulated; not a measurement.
{"formula": "SrSeO3", "space_group": "P2_1/m", "property": "point defect", "of": {"defect": "Cl on O's site", "site": ["O", "2e", 0.8275, 0.25, 0.8899]}, "method": {"name": "HSE06 supercell at one k-point, with the atoms held where r²SCAN left them after a search in PBEsol, and corrected for its size", "program": "VASP 6.6.1, with our DFT code for the band gap and the permittivities, and pydefect 0.10.1 for the correction", "known_error": "Twenty donors' levels were 0.13 eV from measured ones on average, but the eight deeper than 0.1 eV were 0.3 off and the worst 1.2."}, "notes": ["Charges from +1 to −1 were calculated, in a supercell of 60 atoms whose images lie 10.5 Å apart. There, at one mean-value k-point, away from Γ, VASP relaxed eleven defect structures with PBEsol, and then, with r²SCAN, the best at each charge that the defect held. A relaxation stops, often at its first step in the second functional, once it is predicted to gain under 4 meV more in the first or 8 meV in the second, and that gain is counted. One that runs out of steps may have up to 50 meV left. The size correction (after Kumagai and Oba) uses a static permittivity of 7.7 to 18.5 by axis. Of two sites it is on the one that is lowest at a charge of +1, by 0.61 eV in PBEsol. Its other charges were started only there, and on another site its levels may differ.", "Only the nearest neighbours are listed, so longer bonds may be left out.", "The remaining notes are on the crystal's structure and ground state.", "The gap in r²SCAN is typically 20 to 30% too narrow, by our tests."], "caution": "Some of these results are doubtful; see the notes after them.", "values": {"host_band_gap_eV": 5.15, "stable_charges": [1, 0, -1], "transition_levels": [{"charges": "+1/0", "above_valence_band_eV": 3.02, "below_conduction_band_eV": 2.13}, {"charges": "0/-1", "above_valence_band_eV": 3.16, "below_conduction_band_eV": 1.99}]}, "structure": {"cell": {"a": 4.469, "b": 5.476, "c": 6.55, "beta": 107.23}, "sites": [["Sr", "2e", 0.1563, 0.25, 0.2997], ["Se", "2e", 0.4326, 0.25, 0.8422], ["O", "2e", 0.8275, 0.25, 0.8899], ["O", "4f", 0.3222, 0.0103, 0.6708]], "relaxed_in": "r²SCAN", "starting_structure": "a measured one from the Crystallography Open Database"}, "ground_state": {"method": "r²SCAN", "program": "our DFT code", "energy_above_hull_meV_per_atom": 0, "magnetic_order": "none"}, "notes_on_the_results": {"notes": ["VASP then ran HSE06 on three of the defect's structures and on the perfect cell, with the atoms held. Those are the states that were stable in r²SCAN or might become so, and the hybrid hasn't tested any other charge. The valence-band top is the perfect cell's highest level, moved by r²SCAN's step from its k-point to the true top, and the gap of 5.1 eV is HSE06's by our DFT code.", "As the Fermi level rises through the gap, the defect's charge goes from +1 to 0, then −1. (+1/0) lies 3.02 eV above the valence-band top and 2.13 eV below the conduction-band bottom. (0/−1) lies 3.16 eV above the valence-band top and 1.99 eV below the conduction-band bottom.", "Counting from the valence-band top, the study from r²SCAN's energies, in the same gap, has (+1/0) at 2.96 eV; (0/−1) at 3.13 eV.", "At a charge of +1, it has 2 Se at 2.50 to 2.84 Å, 3 Sr at 2.91 to 3.05 Å and 2 O at 2.97 Å, where O had 2 Se at 1.70 to 2.81 Å, 2 O at 2.64 Å and 3 Sr at 2.65 to 3.02 Å. At a charge of 0, with one unpaired electron and 53% of the atoms' spin on one Se, it has 2 Se at 2.76 Å, 3 Sr at 2.81 to 3.02 Å and 6 O at 2.98 to 3.34 Å, where O had 2 Se at 1.70 to 2.81 Å, 6 O at 2.64 to 3.26 Å and 3 Sr at 2.65 to 3.02 Å, and one Se atom has moved 0.9 Å away from the defect's site. At a charge of −1, it has 2 Se at 2.75 to 2.97 Å, 3 Sr at 2.78 to 2.98 Å and 6 O at 2.95 to 3.31 Å, where O had 2 Se at 1.70 to 2.81 Å, 6 O at 2.64 to 3.26 Å and 3 Sr at 2.65 to 3.02 Å, and one Se atom has moved 1.1 Å away from the defect's site.", "The charge 0 is stable by only 0.07 eV, which is within this method's error, so it may not be stable at all. HSE06 often makes so wide a gap too narrow, by a few tenths of an eV or, in the widest, by over 2 eV, so levels may lie further from one edge or both than is given, and one just inside the true gap may be missed."]}, "run_times": {"this_property": ["Our DFT code, r²SCAN single point (10 atoms, 60 k-points): 7 s on 4 vCPUs (AMD EPYC).", "Our DFT code, HSE06 single point with band energies (10 atoms, 36 k-points, bands at 2 k-points): 23 s on 16 vCPUs (AMD EPYC).", "Our DFT code, r²SCAN single point with band energies (10 atoms, 144 k-points, bands at 4 k-points): 6 s on 4 vCPUs (AMD EPYC).", "Our DFT code, r²SCAN DFPT Γ-point phonons, permittivity and Born charges with their ground state (10 atoms, 60 k-points, further k-points of its own for the field's response): 18 s on 16 vCPUs (AMD EPYC).", "pydefect, finite-size charge corrections, 12 runs: 2 to 3 s each on 4 vCPUs, summing to 25 s.", "Its runs, timed or not, include those on the perfect crystal, and the semilocal search for the defect's structures."]}}